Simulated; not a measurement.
{"formula": "CaMg5", "space_group": "Cmmm", "property": "orbital make-up of the electronic states", "method": {"name": "r²SCAN, with Löwdin's projections of the states", "program": "our DFT code", "known_error": "In our tests on 61 crystals, our DFT code and VASP agreed within 0.05 eV on a centre and 1 point on a share nine times in ten, but another choice of orbitals often changes a share by 10 to 60% of itself, and typically moves a centre by 0.1 eV, or by 0.3 for an early metal's d and 0.7 for a metal's p."}, "notes": ["Our DFT code projects the states on free atoms' orbitals, made orthogonal by Löwdin's method, and our own script averages over energy, so counts and shares are approximate.", "Densities of states are of both spins, and are converged to about 5%, except beside narrow peaks and in dips. Those at the Fermi level are averaged over about 0.1 eV, so beside a steep edge they take in its tail.", "The empty d shell of Ca is projected on for the shares, and not for the counts.", "The d shell of Ca is wide enough to take in part of the neighbours' states, so its weight at the Fermi level can be too high."], "caution": "Some of these results are doubtful; see the notes after them.", "structure": {"cell": {"a": 4.832, "b": 12.93, "c": 4.875}, "sites": [["Ca", "2a", 0, 0, 0], ["Mg", "2c", 0.5, 0, 0.5], ["Mg", "4i", 0, 0.3222, 0], ["Mg", "4j", 0, 0.1725, 0.5]], "relaxed_in": "r²SCAN", "starting_structure": "a calculated one from the Alexandria database"}, "values": {"states_at_the_fermi_level_per_eV_per_atom": 0.54, "mean_states_per_eV_per_atom_in_ranges_from_the_fermi_level": {"−1.5 to 0 eV": 0.48, "−0.3 to 0 eV": 0.56, "0 to 0.3 eV": 0.5, "0 to 1.5 eV": 0.51}, "shares_at_the_fermi_level_percent": {"Ca 3d": 32, "the rest": 68}, "states_at_the_fermi_level_per_eV_per_atom_of_its_element": {"Ca 3d": 1.04}}, "ground_state": {"method": "r²SCAN", "program": "our DFT code", "energy_above_hull_meV_per_atom": 57, "magnetic_order": "none"}, "notes_on_the_results": {"notes": ["This analysis names no shell of its elements.", "Within 1.5 eV of the Fermi level the density of states, per eV and atom and averaged over about 0.1 eV, is highest (0.64) at +1.30 eV. Within 1.5 eV of the Fermi level it is lowest (0.41) at the lower end of that range.", "The rest of the states lies in shells that aren't named, such as most elements' outer s, or in no orbital, as between the atoms. At the Fermi level it is so large that the named shells are a poor description. Most metals' empty p shells aren't projected on, so their neighbours' counts and shares take in part of that weight.", "The remaining notes are on the crystal's structure and ground state.", "Another structure of this formula, one built by analogy with a form of SrMg₅, in space group P6/mmm, lies 12 meV per atom below the crystal."]}, "run_times": {"this_property": ["Our DFT code, r²SCAN single point with density of states (6 atoms, 448 k-points, 3,150-point k-mesh for the density of states): 18 s on 16 vCPUs (Intel Xeon)."]}}